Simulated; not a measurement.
{"series": "Guests making the same hops into vacancies of amorphous Ru₇₂B₂₈, in which only the guest changes", "guest": "W", "host": "amorphous Ru₇₂B₂₈", "what": "One W atom on a site of Ru, hopping into a vacancy of that site's element beside it. A real glass needn't diffuse by vacancies, which can close up, above all when it's warm.", "method": "Plane-wave PAW DFT in our DFT code, in neutral cells at the host's own lattice, with a Gaussian smearing of 0.1 eV and no vibrational terms. r²SCAN relaxed the atoms to about 0.025 eV/Å, and ran climbing-image elastic bands to 0.06, at the one k-point (¼, ¼, ¼) and without the program's default test that a top has only one unstable direction. Its energies are single points with a search for lower electronic states, on a shifted 2×2×2 mesh, with a smooth cutoff centred on 510 eV, and are extrapolated to no smearing. PBEsol and RPBE have the same structures, scaled to the host's volume in that functional, with no relaxation or search of their own, so a very low barrier can come out negative. They start from r²SCAN's state, or for a foreign guest from V to Ni afresh, with a moment on it.", "search": "The learned potential PET-MAD-S 1.6 tried 24 random vacancies, each with up to three of its nearest like atoms. 24 stayed open at both ends of a hop with a barrier, and each took its easiest such hop. r²SCAN ran 12 of them for the host's own atom, and these are among those that it confirmed. So they aren't a fair sample of all its sites, and probably favour that atom over a guest. A guest starts from that atom's band. The potential also relaxed three bowed paths for it, and r²SCAN ran the lowest that went another way, if that was about as low. Other neighbours' hops, and the vacancy's way back round the guest, weren't tried.", "definitions": "The substitution energy is that of exchanging a host atom for the guest, with both elements as reservoirs. It and the binding count from any lower state to which the host relaxed once its atom was put back (host_settled_by_eV). A vacancy's formation energy is against its own element too. The binding is positive where the guest makes the vacancy cheaper to form. The barrier is the path's top over its start. The activation over the host's own atom is the guest's barrier, less that atom's on the same hop and less the binding. An element's reference is its crystal, relaxed in each functional: body-centred cubic W; hexagonal close-packed Ru. A rate is (kT/h) exp(−barrier/kT), with that prefactor assumed, for a guest that is already at the start. It ignores the hop back, and so is no rate of diffusion. Neighbours lie within 0.45 Å of the sum of the two covalent radii. Charges and volumes are Bader's, and are null where the program warned of unstable basins at or beside the guest, and for Be, whose charges proved erratic. Moments are Hirshfeld's, and in a host that is otherwise no magnet a small one on the cell alone may be an artefact. atoms_near lists those within 3.6 Å of the guest, by their x, y and z from it in Å. band is at the one k-point, and gives each image's distance of the guest from its start in Å, and its energy in eV. Of the other bands, an unfinished one was usually stopped as too high, so its top is no saddle, and one to no well ends under 0.05 eV below its top. band's_warnings are the program's own codes. estimated_change_at_a_relaxed_volume_eV comes from the pressures and the bulk modulus, and isn't included in any value.", "lab_check": "This missed its check. In 16 cases in Pd–Cu–Si and Fe–Ni–B glasses, changes between guests in the main method's mean activation over the host's own atom were set against those in measured activation energies of diffusion (as tabulated by Faupel et al., Rev. Mod. Phys., 2003). They were off by a mean of 0.92 eV, or 105% of their measured size, and 20 of the 45 over 0.3 eV had the right sign. No barrier, binding, substitution energy or vacancy's energy was checked by itself.", "known_errors": "Sites differ, and one guest's barriers in one host scatter by a median 60% of their mean. A missed path leaves a barrier too high. Twice as many bowed paths from another seed moved 48 barriers by a mean of 0.000 eV (0.0% of their mean size). Going from the one k-point to the mesh moved 1309 barriers of voids and vacancies by a mean of 0.05 eV (5% of their mean size), and a 3×3×3 mesh then moved 16 voids' barriers by a mean of 0.02 eV (1% of their mean size). VASP's r²SCAN, on the same structures, differed from 23 barriers by a mean of 0.005 eV (0.5% of their mean size). The test of a top's order left 13 voids' barriers unchanged, 12 of them in metallic glasses. Three more, in trial cells of nitrides, gave no comparison, as the repeat found a lower start. No larger cell was tried.", "the_host": {"cells": "3 periodic cells with no surface, chosen from four or five for a low energy and no strong Bragg peak, though so small a cell can be partly ordered or demixed. Learned potentials quenched them from the melt (NEP89, under 1 GPa, at about 10, 40 and 600 K/ps). The learned PET-MAD-S 1.6 annealed each briefly and kept whichever of 270 or more local disturbances, swaps of unlike atoms among them, lowered it, and r²SCAN relaxed it to about zero stress. Such a glass can still settle further, and a deposited film can be more porous, less pure or crystalline.", "atoms_in_a_cell": {"B": 30, "Ru": 78}, "in_r²SCAN_without_spin": {"density_g_cm3": 10.73, "one_cell's_rough_bulk_modulus_GPa": 310, "states_at_the_Fermi_level_per_eV_and_atom": 0.76, "mean_Bader_charges_e": {"B": -0.12, "Ru": 0.05}}}, "over_the_hops": {"on_Ru_sites": {"substitution_energy_eV": {"count": 4, "mean": {"r²SCAN": -0.24, "PBEsol": -0.24}, "r²SCAN's_range": [-0.18], "r²SCAN's_standard_error": 0.02, "methods'_agreement_beyond_0.05_eV": {"on_each_member's_sign": {"agree": 4, "disagree": 0}, "on_each_pair's_order": {"agree": 1, "disagree": 0, "too_close_to_tell": 5}}}, "binding_to_the_vacancy_eV": {"count": 4, "mean": {"r²SCAN": 0.05, "PBEsol": 0.08, "RPBE": 0.03}, "r²SCAN's_range": [-0.02, 0.15], "r²SCAN's_standard_error": 0.04, "methods'_agreement_beyond_0.05_eV": {"on_each_member's_sign": {"agree": 2, "disagree": 1, "too_close_to_tell": 1}, "on_each_pair's_order": {"agree": 4, "disagree": 0, "too_close_to_tell": 2}}}, "barrier_eV": {"count": 4, "mean": {"r²SCAN": 0.79, "PBEsol": 0.65, "RPBE": 0.72}, "r²SCAN's_range": [0.29, 2.01], "r²SCAN's_standard_error": 0.41, "methods'_agreement_beyond_0.05_eV": {"on_each_member's_sign": {"agree": 4, "disagree": 0}, "on_each_pair's_order": {"agree": 4, "disagree": 0, "too_close_to_tell": 2}}}, "activation_over_the_host's_own_atom_eV": {"count": 4, "mean": {"r²SCAN": -0.05, "PBEsol": -0.2, "RPBE": -0.01}, "r²SCAN's_range": [-0.42, 0.33], "r²SCAN's_standard_error": 0.15, "methods'_agreement_beyond_0.05_eV": {"on_each_member's_sign": {"agree": 2, "disagree": 0, "too_close_to_tell": 2}, "on_each_pair's_order": {"agree": 5, "disagree": 0, "too_close_to_tell": 1}}}}}, "hops": [{"hop": 1, "cell": 1, "between_sites_of": "Ru", "barrier_eV": {"r²SCAN": 0.4, "PBEsol": 0.21, "RPBE": 0.36}, "end_over_start_eV": {"r²SCAN": -0.73, "PBEsol": -0.9, "RPBE": -0.67}, "substitution_energy_eV": {"PBEsol": -0.24, "RPBE": -0.3}, "binding_to_the_vacancy_eV": {"r²SCAN": -0.01, "PBEsol": 0.05, "RPBE": -0.05}, "activation_over_the_host's_own_atom_eV": {"r²SCAN": -0.11, "PBEsol": -0.25, "RPBE": -0.04}, "barrier_of_the_host's_own_atom_eV": {"r²SCAN": 0.53, "PBEsol": 0.41, "RPBE": 0.45}, "vacancy's_formation_energy_with_no_guest_eV": {"r²SCAN": 1.32, "PBEsol": 1.59, "RPBE": 1.26}, "log10_of_the_hop's_rate_per_s": {"100 °C": {"r²SCAN": 7.4, "PBEsol": 10.1, "RPBE": 8.1, "spread": 2.7}, "400 °C": {"r²SCAN": 10.1, "PBEsol": 11.6, "RPBE": 10.5, "spread": 1.5}}, "in_r²SCAN": {"with_no_vacancy": {"distance_from_the_site_Å": 0.1, "neighbours": {"B": {"count": 3, "shortest_Å": 2.23, "mean_Å": 2.32}, "Ru": {"count": 10, "shortest_Å": 2.52, "mean_Å": 2.75}}, "charge_e": 1.0, "volume_Å³": 12.7, "moment_μB": 0.0}, "at_the_start": {"neighbours": {"B": {"count": 3, "shortest_Å": 2.2, "mean_Å": 2.28}, "Ru": {"count": 9, "shortest_Å": 2.62, "mean_Å": 2.79}}, "charge_e": 1.03, "volume_Å³": 14.0, "moment_μB": 0.0, "atoms_near": "B 1.40 1.06 1.33; B 0.12 -2.20 0.58; B -0.88 1.89 -1.07; Ru -1.33 -2.04 -0.95; Ru 0.06 0.67 -2.53; Ru -1.82 -1.13 1.55; Ru -1.71 1.76 1.05; Ru 1.37 2.32 -0.56; Ru -2.48 0.39 -1.21; Ru 1.81 -1.21 1.83; Ru -0.25 0.47 2.91; Ru 3.18 0.68 0.15"}, "at_the_top": {"neighbours": {"B": {"count": 3, "shortest_Å": 2.26, "mean_Å": 2.59}, "Ru": {"count": 10, "shortest_Å": 2.55, "mean_Å": 2.92}}, "charge_e": 1.03, "volume_Å³": 15.3, "moment_μB": 0.0, "atoms_near": "B 0.72 1.46 1.57; Ru -1.89 -1.54 -0.75; Ru -0.22 1.19 -2.30; B -0.87 -2.37 0.92; Ru 1.58 -0.50 2.25; Ru -1.62 2.02 1.12; B -1.17 2.41 -0.91; Ru -2.16 -0.49 1.77; Ru 0.93 2.67 -0.21; Ru 0.01 -1.51 -2.59; B 0.86 -2.61 1.42; Ru -2.80 0.92 -1.00; Ru 0.39 -3.20 -0.60; B 2.17 -2.08 -1.47; Ru 2.99 1.44 0.58; Ru 2.77 -2.17 0.55; Ru 2.53 1.52 -2.01"}, "moving_most_across_the_top": "the guest", "at_the_end": {"neighbours": {"B": {"count": 3, "shortest_Å": 2.36, "mean_Å": 2.45}, "Ru": {"count": 11, "shortest_Å": 2.61, "mean_Å": 2.83}}, "charge_e": 1.02, "volume_Å³": 13.9, "moment_μB": 0.0}, "jump_Å": 1.89, "neighbours_left_behind": 5, "other_atoms_that_moved_over_1_Å": [], "band": [[0.0, 0.0], [0.1, 0.14], [0.2, 0.18], [0.3, 0.24], [0.7], [1.4, -0.1], [1.8, -0.6], [1.9, -0.71]], "moved_with_spin": false, "rise_in_the_cell's_pressure_from_start_to_top_GPa": -0.53, "estimated_change_at_a_relaxed_volume_eV": {"barrier": -0.02}}}, {"hop": 2, "cell": 1, "between_sites_of": "Ru", "barrier_eV": {"r²SCAN": 0.29, "PBEsol": 0.17, "RPBE": 0.21}, "end_over_start_eV": {"r²SCAN": -0.47, "PBEsol": -0.5, "RPBE": -0.54}, "substitution_energy_eV": {"r²SCAN": -0.25, "PBEsol": -0.28, "RPBE": -0.24}, "binding_to_the_vacancy_eV": {"r²SCAN": 0.15, "PBEsol": 0.16, "RPBE": 0.14}, "activation_over_the_host's_own_atom_eV": {"r²SCAN": -0.42, "PBEsol": -0.57, "RPBE": -0.39}, "barrier_of_the_host's_own_atom_eV": {"r²SCAN": 0.56, "PBEsol": 0.57, "RPBE": 0.46}, "vacancy's_formation_energy_with_no_guest_eV": {"r²SCAN": 1.85, "PBEsol": 2.08, "RPBE": 1.79}, "log10_of_the_hop's_rate_per_s": {"100 °C": {"r²SCAN": 9.0, "PBEsol": 10.6, "RPBE": 10.1, "spread": 1.6}, "400 °C": {"r²SCAN": 11.0, "PBEsol": 11.9, "RPBE": 11.6, "spread": 0.9}}, "in_r²SCAN": {"with_no_vacancy": {"distance_from_the_site_Å": 0.1, "neighbours": {"B": {"count": 2, "shortest_Å": 2.34, "mean_Å": 2.36}, "Ru": {"count": 10, "shortest_Å": 2.51, "mean_Å": 2.7}}, "charge_e": 0.96, "volume_Å³": 12.9, "moment_μB": 0.0}, "at_the_start": {"neighbours": {"B": {"count": 2, "shortest_Å": 2.36, "mean_Å": 2.37}, "Ru": {"count": 9, "shortest_Å": 2.5, "mean_Å": 2.74}}, "charge_e": 1.03, "volume_Å³": 14.0, "moment_μB": 0.0, "atoms_near": "B -0.98 -1.64 -1.39; B -1.55 0.00 -1.81; Ru 0.44 -1.22 2.14; Ru 2.12 1.16 -0.64; Ru -1.62 0.79 1.84; Ru 1.30 1.38 1.83; Ru 0.48 -0.35 -2.65; Ru -1.84 1.83 -0.83; Ru -2.62 -0.84 -0.11; B 2.84 -0.35 0.82; Ru -0.94 -2.84 0.43; Ru -0.08 3.17 0.35; B 2.43 -0.76 -2.17; B -0.19 0.69 3.42; Ru 0.45 2.61 -2.35; B 2.48 -1.86 1.78"}, "at_the_top": {"neighbours": {"B": {"count": 3, "shortest_Å": 2.37, "mean_Å": 2.5}, "Ru": {"count": 11, "shortest_Å": 2.6, "mean_Å": 2.95}}, "charge_e": 1.04, "volume_Å³": 14.6, "moment_μB": 0.0, "atoms_near": "B -1.37 -1.02 -1.65; B 1.65 -0.83 1.62; Ru 0.96 1.75 1.67; Ru -0.53 -0.60 2.49; B 2.55 0.40 0.68; Ru 1.73 1.95 -0.81; Ru -1.50 -2.29 0.35; Ru -1.85 1.43 1.49; Ru 0.12 0.32 -2.78; Ru -2.88 -0.23 -0.36; B -1.99 0.57 -2.13; Ru 0.78 -2.72 1.34; B 2.09 -0.14 -2.33; B 1.34 -2.91 -0.74; Ru -0.03 -2.49 -2.20; Ru -2.14 2.44 -1.04; Ru 2.92 -1.76 0.04"}, "moving_most_across_the_top": "the guest", "at_the_end": {"neighbours": {"B": {"count": 5, "shortest_Å": 2.25, "mean_Å": 2.34}, "Ru": {"count": 9, "shortest_Å": 2.67, "mean_Å": 2.81}}, "charge_e": 1.09, "volume_Å³": 13.3, "moment_μB": 0.0}, "jump_Å": 2.08, "neighbours_left_behind": 6, "other_atoms_that_moved_over_1_Å": [], "band": [[0.0, 0.0], [0.0, 0.0], [0.2, 0.06], [0.2, 0.11], [0.4, 0.13], [0.7, 0.19], [1.3, 0.0], [1.6, -0.04], [1.8, -0.19], [2.0, -0.4], [2.1, -0.5]], "moved_with_spin": false, "rise_in_the_cell's_pressure_from_start_to_top_GPa": -0.2, "estimated_change_at_a_relaxed_volume_eV": {"barrier": -0.01}}}, {"hop": 3, "cell": 2, "between_sites_of": "Ru", "doubts": ["Some of these results are doubtful; see the notes after them."], "barrier_eV": {"r²SCAN": 0.45, "PBEsol": 0.32, "RPBE": 0.43}, "end_over_start_eV": {"r²SCAN": -0.66, "PBEsol": -0.74, "RPBE": -0.65}, "substitution_energy_eV": {"RPBE": -0.27}, "binding_to_the_vacancy_eV": {"r²SCAN": 0.1, "PBEsol": 0.12, "RPBE": 0.08}, "activation_over_the_host's_own_atom_eV": {"r²SCAN": -0.02, "PBEsol": -0.14, "RPBE": 0.01}, "barrier_of_the_host's_own_atom_eV": {"r²SCAN": 0.37, "PBEsol": 0.34, "RPBE": 0.35}, "vacancy's_formation_energy_with_no_guest_eV": {"r²SCAN": 1.36, "PBEsol": 1.6, "RPBE": 1.32}, "log10_of_the_hop's_rate_per_s": {"100 °C": {"r²SCAN": 6.8, "PBEsol": 8.6, "RPBE": 7.0, "spread": 1.8}, "400 °C": {"r²SCAN": 9.8, "PBEsol": 10.8, "RPBE": 9.9, "spread": 1.0}}, "in_r²SCAN": {"with_no_vacancy": {"distance_from_the_site_Å": 0.1, "neighbours": {"B": {"count": 1, "shortest_Å": 2.37, "mean_Å": 2.37}, "Ru": {"count": 11, "shortest_Å": 2.46, "mean_Å": 2.72}}, "charge_e": 0.98, "volume_Å³": 12.8, "moment_μB": 0.0}, "at_the_start": {"neighbours": {"B": {"count": 1, "shortest_Å": 2.35, "mean_Å": 2.35}, "Ru": {"count": 10, "shortest_Å": 2.47, "mean_Å": 2.74}}, "charge_e": 0.99, "volume_Å³": 14.0, "moment_μB": 0.0, "atoms_near": "B -1.94 0.73 -1.11; Ru 1.56 -0.68 1.79; Ru -0.40 -2.36 1.01; Ru 1.55 -2.06 -0.62; Ru -2.55 -0.56 0.65; Ru 2.09 1.66 0.41; Ru -0.27 1.88 -1.93; Ru 2.04 0.29 -1.76; Ru 0.30 1.68 2.18; Ru -1.76 2.09 0.52; B -1.92 0.90 2.22; B 0.11 0.06 -3.15; B -2.69 -0.84 -1.46; Ru -0.82 -0.58 3.13"}, "at_the_top": {"neighbours": {"B": {"count": 2, "shortest_Å": 2.31, "mean_Å": 2.49}, "Ru": {"count": 10, "shortest_Å": 2.51, "mean_Å": 2.77}}, "charge_e": 0.98, "volume_Å³": 13.6, "moment_μB": 0.0, "atoms_near": "B -1.94 0.78 -0.99; Ru 1.58 -0.61 1.85; Ru -0.39 -2.28 1.15; Ru 1.63 -2.01 -0.49; B -1.78 -1.49 -1.33; Ru -0.21 1.97 -1.81; Ru 2.09 0.33 -1.68; Ru -2.57 -0.54 0.68; Ru 2.12 1.69 0.49; Ru -1.71 2.12 0.64; Ru 0.36 1.72 2.27; B 0.26 0.09 -3.05; B -1.85 0.89 2.31; Ru -0.70 -0.50 3.32; Ru -1.93 0.20 -2.98"}, "moving_most_across_the_top": "B, 2.7 Å from the guest", "at_the_end": {"neighbours": {"B": {"count": 4, "shortest_Å": 2.32, "mean_Å": 2.36}, "Ru": {"count": 11, "shortest_Å": 2.59, "mean_Å": 2.89}}, "charge_e": 1.05, "volume_Å³": 13.7, "moment_μB": 0.0}, "jump_Å": 2.26, "neighbours_left_behind": 5, "other_atoms_that_moved_over_1_Å": [], "band": [[0.0, 0.0], [0.1, 0.48], [0.2, 0.18], [1.2, 0.22], [1.0, 0.22], [1.1, 0.28], [2.1, -0.51], [2.3, -0.77]], "moved_with_spin": false, "rise_in_the_cell's_pressure_from_start_to_top_GPa": -0.58, "estimated_change_at_a_relaxed_volume_eV": {"barrier": -0.02}}, "notes_on_the_results": {"doubts": ["The motion across the top is chiefly that of other atoms, so the barrier of the hopping atom's own step may differ."]}}, {"hop": 4, "cell": 3, "between_sites_of": "Ru", "barrier_eV": {"r²SCAN": 2.01, "PBEsol": 1.91, "RPBE": 1.88}, "end_over_start_eV": {"r²SCAN": 0.02, "PBEsol": -0.19, "RPBE": 0.0}, "substitution_energy_eV": {"r²SCAN": -0.18, "PBEsol": -0.18, "RPBE": -0.23}, "binding_to_the_vacancy_eV": {"r²SCAN": -0.02, "PBEsol": 0.0, "RPBE": -0.04}, "activation_over_the_host's_own_atom_eV": {"r²SCAN": 0.33, "PBEsol": 0.17, "RPBE": 0.36}, "barrier_of_the_host's_own_atom_eV": {"r²SCAN": 1.7, "PBEsol": 1.74, "RPBE": 1.56}, "vacancy's_formation_energy_with_no_guest_eV": {"r²SCAN": 1.11, "PBEsol": 1.45, "RPBE": 1.13}, "log10_of_the_hop's_rate_per_s": {"100 °C": {"r²SCAN": -14.3, "PBEsol": -12.9, "RPBE": -12.5, "spread": 1.8}, "400 °C": {"r²SCAN": -1.9, "PBEsol": -1.1, "RPBE": -0.9, "spread": 1.0}}, "in_r²SCAN": {"with_no_vacancy": {"distance_from_the_site_Å": 0.1, "neighbours": {"B": {"count": 4, "shortest_Å": 2.25, "mean_Å": 2.32}, "Ru": {"count": 10, "shortest_Å": 2.52, "mean_Å": 2.75}}, "charge_e": 1.09, "volume_Å³": 12.1, "moment_μB": 0.0}, "at_the_start": {"neighbours": {"B": {"count": 4, "shortest_Å": 2.27, "mean_Å": 2.34}, "Ru": {"count": 9, "shortest_Å": 2.48, "mean_Å": 2.74}}, "charge_e": 1.08, "volume_Å³": 13.0, "moment_μB": 0.0, "atoms_near": "B -0.93 0.49 -2.02; B 1.84 1.21 0.77; B 0.83 -0.03 -2.22; B 0.03 -1.49 1.86; Ru -1.97 -0.62 1.36; Ru 2.18 -0.87 1.17; Ru -0.01 2.41 1.18; Ru 0.46 2.13 -1.57; Ru 1.32 -1.93 -1.38; Ru -0.74 -2.64 0.11; Ru 2.59 0.56 -1.13; Ru -2.38 -1.04 -1.27; Ru 0.01 0.35 2.92; B -1.53 2.30 -2.20"}, "at_the_top": {"neighbours": {"B": {"count": 3, "shortest_Å": 2.22, "mean_Å": 2.36}, "Ru": {"count": 7, "shortest_Å": 2.45, "mean_Å": 2.72}}, "charge_e": 1.06, "volume_Å³": 14.3, "moment_μB": 0.0, "atoms_near": "B 0.14 -0.56 -2.14; B 2.33 0.20 0.48; Ru -0.98 -1.80 1.35; Ru 0.89 1.70 1.57; B -0.48 1.18 -2.13; Ru 1.71 1.09 -1.57; Ru -1.52 0.59 2.20; Ru -0.20 2.73 -0.70; Ru -1.38 -2.14 -1.31; B -2.92 0.93 0.37; B 1.04 -2.43 1.63; Ru 0.92 -0.66 2.91"}, "moving_most_across_the_top": "the guest", "at_the_end": {"neighbours": {"B": {"count": 3, "shortest_Å": 2.3, "mean_Å": 2.34}, "Ru": {"count": 11, "shortest_Å": 2.58, "mean_Å": 2.84}}, "charge_e": 1.03, "volume_Å³": 13.5, "moment_μB": 0.0}, "jump_Å": 2.4, "neighbours_left_behind": 8, "other_atoms_that_moved_over_1_Å": [], "band": [[0.0, 0.0], [0.1, 0.18], [0.0, 0.09], [0.2, 0.59], [0.8, 1.54], [1.4, 1.97], [1.9, 1.35], [2.3, 0.4], [2.4, 0.23], [2.4, 0.28], [2.4, 0.18]], "moved_with_spin": false, "rise_in_the_cell's_pressure_from_start_to_top_GPa": 0.15, "estimated_change_at_a_relaxed_volume_eV": {"barrier": 0.0}}}], "run_times": ["r²SCAN relaxations and elastic bands in our DFT code, for a hop into a vacancy, 4 runs (107 atoms): 33 to 49 s each on one H200.", "searches for lower electronic states, and single points in r²SCAN, PBEsol and RPBE, in our DFT code, 12 runs (107 to 108 atoms): 543 to 5,059 s each on 16 vCPUs (AMD EPYC, AMD EPYC 9755, Intel Xeon).", "a search for paths on the learned potential PET-MAD-S 1.6, 4 runs (107 atoms): 482 to 891 s each on 4 vCPUs (AMD EPYC, Intel Xeon).", "r²SCAN relaxations and elastic bands in our DFT code, for a hop into a vacancy, 4 runs (107 atoms): 892 to 1,255 s each on 16 vCPUs (AMD EPYC 9755, Intel Xeon).", "r²SCAN relaxations in our DFT code, of a guest on the host's site, 4 runs (108 atoms): 79 to 164 s each on 8 vCPUs (AMD EPYC).", "r²SCAN relaxation of an element's crystal in our DFT code, 2 runs (1 to 2 atoms): 9 to 12 s each on 8 vCPUs (AMD EPYC).", "PBEsol relaxation of an element's crystal in our DFT code, 2 runs (1 to 2 atoms): 7 to 9 s each on 8 vCPUs (AMD EPYC).", "RPBE relaxation of an element's crystal in our DFT code, 2 runs (1 to 2 atoms): 8 s each on 8 vCPUs (AMD EPYC).", "searches for lower electronic states, and single points in r²SCAN, PBEsol and RPBE, in our DFT code (108 atoms): 31 s on one H100.", "searches for lower electronic states, and single points in r²SCAN, PBEsol and RPBE, in our DFT code, 2 runs (108 atoms): 33 to 41 s each on one H200."]}